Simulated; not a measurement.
{"formula": "Cs6BrCl5", "space_group": "C2/m", "property": "relaxed structure and formation energy", "method": {"name": "r²SCAN+rVV10", "program": "dft"}, "notes": ["A learned potential took the relaxation's first steps, and DFT finished it. No distortion of lower symmetry was looked for, except any that an order of spins or orbitals brings, so the crystal may be unstable against one.", "The hull is built from a list of measured and predicted phases of these elements, in the same method. Most of those were relaxed by a learned potential and then loosely by DFT, which in a few left the potential's cell as it was.", "A label such as Cs1 counts that element's sites, in the structure's order.", "The formation energy is relative to bcc Cs, solid Br₂ and Cl₂ molecules.", "Our list of phases has no other structure of this formula, so none was compared.", "The gap of a halide in r²SCAN+rVV10 is typically 25 to 35% too narrow, by our tests."], "structure": {"cell": {"a": 8.542, "b": 14.794, "c": 8.54, "beta": 109.5}, "sites": [["Cs", "4i", 0.257, 0, 0.7467], ["Cs", "8j", 0.2443, 0.3294, 0.7455], ["Br", "2a", 0, 0, 0], ["Cl", "2d", 0, 0.5, 0.5], ["Cl", "4g", 0, 0.3325, 0], ["Cl", "4h", 0, 0.1637, 0.5]], "relaxed_in": "r²SCAN+rVV10", "before_relaxation": {"source": "a calculated one from the Alexandria database", "space_group": "C2/m", "cell": {"a": 8.733, "b": 15.098, "c": 8.725, "beta": 109.46}, "sites": [["Cs", "4i", 0.2581, 0, 0.7447], ["Cs", "8j", 0.2438, 0.3283, 0.7463], ["Br", "2a", 0, 0, 0], ["Cl", "2d", 0, 0.5, 0.5], ["Cl", "4g", 0, 0.333, 0], ["Cl", "4h", 0, 0.1647, 0.5]]}}, "values": {"formation_energy_eV_per_atom": -2.253, "energy_above_hull_meV_per_atom": 41, "cohesive_energy_eV_per_atom": 3.31, "band_gap_eV": 5.18, "gap_is_direct": true, "least_direct_gap_eV": 5.18, "density_g_per_cm3": 3.44, "volume_Å3_per_atom": 42.39, "magnetic_order": "none", "dimensions_of_bonding": 3, "is_polar": false, "nearest_neighbours_Å": {"Cs–Cl": 3.42, "Cs–Br": 3.56}, "neighbours": {"Cs1": "5 Cl (1 at 3.42, 2 at 3.47 and 2 at 3.48 Å) and 1 Br at 3.56 Å [CsCl₅Br octahedron]", "Cs2": "5 Cl at 3.44 to 3.50 Å and 1 Br at 3.56 Å [CsCl₅Br octahedron]", "Br": "6 Cs at 3.56 Å", "Cl1": "6 Cs (2 at 3.42 and 4 at 3.49 Å)", "Cl2": "6 Cs (2 at 3.47 and 4 at 3.48 Å)", "Cl3": "6 Cs (2 at 3.44, 2 at 3.47 and 2 at 3.50 Å)"}, "lowest_mixture_of_other_formulas": [{"formula": "CsCl", "space_group": "Pm-3m", "share_of_atoms": 0.833, "formation_energy_eV_per_atom": -2.341, "structure_is_from": "the Materials Project"}, {"formula": "CsBr", "space_group": "Pm-3m", "share_of_atoms": 0.167, "formation_energy_eV_per_atom": -2.06, "structure_is_from": "the Materials Project"}], "energy_above_that_mixture_meV_per_atom": 41}, "notes_on_the_results": {"notes": ["The relaxed crystal is itself among the listed phases, one from Alexandria.", "No moments survive from a start with parallel spins.", "The band gap is direct, at Γ. The valence bands are as high at the zone-boundary point k = (0.5, 0.5, −0.5), to within 0.01 eV. Here k is in the reciprocal axes of the conventional cell."], "on_the_method": {"known_error": "On compounds with a large volume per atom in our tests, it missed measured formation enthalpies by 0.06 eV per atom and volumes by 1.7% on average. Its competing phases and elements may have used any of our builds. Put on one zero, their energies agreed within 0.13 meV per atom in nine of ten, but about one magnetic run in fifty ended in another state."}}, "run_times": {"relaxation_and_ground_state": ["The learned potential PET-MAD, first guess at the structure, which DFT may not use (12 atoms): 14 s on 4 vCPUs (AMD EPYC).", "r²SCAN+rVV10 single point (12 atoms, 3×3×3 k-mesh, spin-polarised): 5 s on 16 vCPUs (AMD EPYC).", "r²SCAN+rVV10 relaxation, 2 runs (12 atoms): 12 s (3×3×3 k-mesh, 5 steps) and 15 s (100 k-points, 2 steps) on 16 vCPUs (Intel Xeon).", "r²SCAN+rVV10 single point with band energies, 2 runs (12 atoms, 3×3×3 k-mesh): 10 s (bands at 42 k-points) and 25 s (bands at 76 k-points) on 16 vCPUs (Intel Xeon).", "Together these used 19 vCPU-minutes."]}}